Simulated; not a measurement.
{"series": "The antiphase boundary on (1 1 0), with a shift of 1/2[1 -1 1] in B2 RuAl, by biaxial strain", "what_changes": "the biaxial strain", "about": "These values are gathered from the members' own records, and the series may have further members that aren't given here. A pair of members is compared in the methods that have both. The methods disagree on it if two put it in opposite orders, each by more than any stated margin, and it's otherwise too close to tell if one is within that margin. Signs are counted likewise. A percentage is null where the mean size is within the margin. Agreement between methods doesn't show that they're right.", "quantities": [{"quantity": "the fault's energy, in mJ/m²", "methods_and_checks": [{"for": ["−2% of biaxial strain", "+2% of biaxial strain"], "about": "r²SCAN relaxed a member in the DFT code, with plane waves and PAW, and any other functional is a single point on that structure, scaled to its own volume but for HSE06 and TASK. The strain lies in the fault's plane, and the crystal is free along the normal. This method missed its check against measurements. On 15 faults in eight ordered metals the median error was 41% (57 mJ/m²), 13 were too high, seven of them twofold or more, and only 52 of 75 pairs were in the right order. The effect of strain or of carriers hasn't been checked against measurements."}, {"for": ["none"], "about": "r²SCAN relaxed a member in the DFT code, with plane waves and PAW, and any other functional is a single point on that structure, scaled to its own volume but for HSE06 and TASK. This method missed its check against measurements. On 15 faults in eight ordered metals the median error was 41% (57 mJ/m²), 13 were too high, seven of them twofold or more, and only 52 of 75 pairs were in the right order."}], "members": [{"member": "−2% of biaxial strain", "r2SCAN": 554.0, "PBEsol": 542.0, "RPBE": 511.0, "LDA": 568.0}, {"member": "none", "r2SCAN": 610.0, "PBEsol": 592.0, "RPBE": 557.0, "LDA": 619.0}, {"member": "+2% of biaxial strain", "r2SCAN": 656.0, "PBEsol": 626.0, "RPBE": 589.0, "LDA": 654.0}], "agreement": {"margin": 2.0, "all methods": {"on_each_member's_sign": {"agree": 3, "disagree": 0}, "on_each_pair's_order": {"agree": 3, "disagree": 0}}, "PBEsol against r2SCAN": {"on_each_member's_sign": {"agree": 3, "disagree": 0}, "on_each_pair's_order": {"agree": 3, "disagree": 0}, "mean_difference": -20.0, "mean_absolute_difference_as_percent_of_the_mean_size": 3.3, "mean_absolute_difference_in_changes_between_members_as_percent_of_their_mean_size": 17.6}, "RPBE against r2SCAN": {"on_each_member's_sign": {"agree": 3, "disagree": 0}, "on_each_pair's_order": {"agree": 3, "disagree": 0}, "mean_difference": -54.3, "mean_absolute_difference_as_percent_of_the_mean_size": 9.0, "mean_absolute_difference_in_changes_between_members_as_percent_of_their_mean_size": 23.5}, "LDA against r2SCAN": {"on_each_member's_sign": {"agree": 3, "disagree": 0}, "on_each_pair's_order": {"agree": 3, "disagree": 0}, "mean_difference": 7.0, "mean_absolute_difference_as_percent_of_the_mean_size": 1.4, "mean_absolute_difference_in_changes_between_members_as_percent_of_their_mean_size": 15.7}}}]}